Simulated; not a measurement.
{"formula": "Ag5VS4F2", "space_group": "Amm2", "property": "elastic stiffness", "method": {"name": "r²SCAN, from the stresses under strains of about 1% with the atoms relaxed, at 0 K", "program": "dft", "known_error": "In our tests of r²SCAN on semiconductors and insulators without moments, the bulk modulus was typically 6% from the measured one (167 crystals), and the shear modulus 4%, mostly too high (57)."}, "notes": ["The constants are the independent ones, in Voigt's notation, with x along a and y in the plane of a and b.", "The first three moduli are a polycrystal's, as Hill's means of Reuss's and Voigt's bounds, and they give the sound speeds and the Debye temperature. The hydrostatic bulk modulus is a single crystal's, in the limit of zero pressure. The minimum conductivity is Cahill's estimate of what vibrations alone would carry in the same solid fully disordered, at high temperature, and isn't the crystal's.", "An elastically stable crystal can still have unstable vibrations.", "The remaining notes are on the crystal's structure and ground state.", "r²SCAN puts Cu's and Ag's filled d levels too high, so such a compound's gap is typically 0.6 to 1.1 eV too narrow, and can close."], "caution": "Some of these results are doubtful; see the notes after them.", "values": {"bulk_modulus_GPa": 58.5, "shear_modulus_GPa": 6.6, "young_modulus_GPa": 19.2, "poisson_ratio": 0.45, "elastically_stable": true, "elastic_constants_GPa": {"C11": 72.1, "C12": 49.6, "C13": 45.2, "C22": 83.8, "C23": 59.2, "C33": 69.8, "C44": 15.2, "C55": 2.3, "C66": 2.4}, "density_g_per_cm3": 5.49, "hydrostatic_bulk_modulus_GPa": 57.7, "bulk_modulus_bounds_GPa": [57.7, 59.3], "shear_modulus_bounds_GPa": [4.5, 8.8], "universal_anisotropy_index": 4.8, "bulk_over_shear_modulus": 8.82, "young_moduli_along_x_y_z_GPa": [39.1, 30.6, 25.6], "linear_compressibilities_along_x_y_z_per_TPa": [7.72, 1.93, 7.69], "longitudinal_sound_speed_km_per_s": 3.5, "transverse_sound_speed_km_per_s": 1.1, "mean_sound_speed_km_per_s": 1.25, "debye_temperature_K": 139, "minimum_lattice_thermal_conductivity_W_per_m_K": 0.44}, "structure": {"cell": {"a": 6.913, "b": 11.184, "c": 5.92}, "sites": [["Ag", "2a", 0, 0, 0], ["Ag", "8f", 0.2535, 0.1921, 0.4691], ["V", "2b", 0.5, 0, 0.9067], ["S", "4c", 0.2475, 0, 0.6884], ["S", "4e", 0.5, 0.1558, 0.125], ["F", "4d", 0, 0.186, 0.1928]], "relaxed_in": "r²SCAN", "starting_structure": "a calculated one, made by putting other elements into a structure from the Materials Project or the Crystallography Open Database and relaxing it with the learned potential PET-OMat"}, "ground_state": {"method": "r²SCAN", "program": "dft", "energy_above_hull_meV_per_atom": 197, "magnetic_order": "none"}, "notes_on_the_results": {"notes": ["The crystal is so anisotropic that its polycrystal's shear modulus, and what follows from that, is only a rough guide."]}, "run_times": {"this_property": ["r²SCAN relaxation in a fixed cell for the elastic constants, 7 runs (12 atoms, 240 k-points): from 25 s (3 steps) to 69 s (6 steps) on 16 vCPUs (AMD EPYC), summing to 6.0 min.", "r²SCAN single point for the elastic constants (12 atoms, 240 k-points): 32 s on 4 vCPUs (AMD EPYC).", "Together these used 98 vCPU-minutes."]}}